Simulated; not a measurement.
{"formula": "BaPd5Ga2", "space_group": "Immm", "property": "plasma frequency and Fermi velocity", "method": {"name": "r²SCAN", "program": "The DFT code and BoltzTraP2 26.3.1", "known_error": "In our tests on 28 metals, its plasma frequencies missed the measured ones by 13% in the median and were mostly too high, most of all in the magnets Fe and FeSn, at 1.7 and 2.6 times the measured."}, "notes": ["BoltzTraP2 interpolated the bands from 244 irreducible k-points. The sums over the Fermi surface are at 300 K, without spin–orbit coupling. The plasma frequency is Drude's, unscreened. All electrons are taken to have one mean free path λ, which isn't calculated. Correlations that make electrons heavier are left out."], "values": {"plasma_frequency_eV": 3.93, "rms_fermi_velocity_1e5_m_per_s": 6.34, "resistivity_times_mean_free_path_1e-16_ohm_m2": 21.7, "lowest_plasma_frequency_eV": 3.22, "highest_plasma_frequency_eV": 4.83, "resistivity_times_mean_free_path_along_best_axis_1e-16_ohm_m2": 15.6, "resistivity_times_mean_free_path_along_worst_axis_1e-16_ohm_m2": 28.8}, "structure": {"cell": {"a": 4.039, "b": 7.116, "c": 10.317}, "sites": [["Ba", "2a", 0, 0, 0], ["Pd", "2d", 0.5, 0, 0.5], ["Pd", "8l", 0, 0.1927, 0.3498], ["Ga", "4j", 0.5, 0, 0.2664]], "relaxed_in": "r²SCAN", "starting_structure": "a calculated one from the Alexandria database"}, "ground_state": {"method": "r²SCAN", "program": "dft", "energy_above_hull_meV_per_atom": 27, "magnetic_order": "none"}, "notes_on_the_results": {"notes": ["The plasma frequency is 4.83 eV along b, 3.54 along a and 3.22 along c, with a root mean square of 3.93. On their own k-mesh, these sums have 0.27 states per eV and atom at the Fermi level.", "The resistivity times λ is 15.6 × 10⁻¹⁶ Ω m² along b, 25.5 along a and 28.8 along c, with a harmonic mean of 21.7."]}, "run_times": {"this_property": ["r²SCAN single point with band energies (8 atoms, 288 k-points, bands at 98 k-points): 24 s on 4 vCPUs (AMD EPYC).", "r²SCAN single point with band energies, 2 runs (8 atoms, 288 k-points): 15 s (bands at 244 k-points) and 20 s (bands at 320 k-points) on 16 vCPUs (AMD EPYC).", "BoltzTraP2, band interpolation and Boltzmann transport, 2 runs (8 atoms): 6 s (3 bands, 98 irreducible k-points) and 7 s (4 bands, 244 irreducible k-points) on 4 vCPUs (Intel Xeon).", "Together these used 12 vCPU-minutes."]}}